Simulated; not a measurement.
{"formula": "Sc6MnIn2", "space_group": "P-62m", "property": "relaxed structure and formation energy", "method": {"name": "r²SCAN", "program": "dft", "known_error": "On magnetic metals in our tests, it missed measured formation enthalpies by 0.08 eV per atom and volumes by 2% on average. Its competing phases and elements may have used any of our builds. Put on one zero, their energies agreed within 0.13 meV per atom in nine of ten, but about one magnetic run in fifty ended in another state."}, "notes": ["A learned potential took the relaxation's first steps, and DFT finished it. No distortion of lower symmetry was looked for, except any that an order of spins or orbitals brings, so the crystal may be unstable against one.", "The hull is built from a list of measured and predicted phases of these elements, in the same method. Most of those were relaxed by a learned potential and then loosely by DFT, which in a few left the potential's cell as it was.", "In our tests the cohesive energies of 22 transition metals missed by 0.4 eV per atom on average, and a compound carries its elements' errors in proportion.", "The states at the Fermi level are averaged over about 0.1 eV.", "A label such as Sc1 counts that element's sites, in the structure's order.", "Our list of phases has no other structure of this formula, so none was compared.", "r²SCAN can give a metal moments that are too large, or that the real one lacks, and can choose the wrong order."], "values": {"formation_energy_eV_per_atom": -0.313, "energy_above_hull_meV_per_atom": 44, "cohesive_energy_eV_per_atom": 3.89, "band_gap_eV": 0.0, "states_at_fermi_level_per_eV_per_atom": 0.71, "unenhanced_sommerfeld_coefficient_mJ_per_K2_per_mol_of_atoms": 1.67, "density_g_per_cm3": 4.46, "volume_Å3_per_atom": 22.95, "magnetic_order": "ferrimagnetic", "kind_of_order_is_decided_in_this_method": true, "net_moment_μB_per_formula_unit": 0.06, "dimensions_of_bonding": 3, "is_polar": false, "nearest_neighbours_Å": {"Sc–Mn": 2.75, "Sc–In": 3.1}, "neighbours": {"Sc1": "4 In at 3.10 Å, 1 Mn at 3.16 Å and 8 Sc (4 at 3.30, 2 at 3.43 and 2 at 3.55 Å)", "Sc2": "2 Mn at 2.75 Å (81° apart), 2 In at 3.10 Å and 10 Sc at 3.30 to 3.62 Å", "Mn": "9 Sc (6 at 2.75 and 3 at 3.16 Å)", "In": "9 Sc at 3.10 Å and 2 In at 3.55 Å"}, "shortest_distances_of_other_pairs_Å": {"Mn–Mn": 3.55}, "lowest_mixture_of_other_formulas": [{"formula": "Sc3In", "space_group": "P6_3/mmc", "share_of_atoms": 0.667, "formation_energy_eV_per_atom": -0.382, "structure_is_from": "the Materials Project"}, {"formula": "Sc2In", "space_group": "P6_3/mmc", "share_of_atoms": 0.167, "formation_energy_eV_per_atom": -0.477, "structure_is_from": "the Materials Project"}, {"formula": "ScMn2", "space_group": "Fd-3m", "share_of_atoms": 0.167, "formation_energy_eV_per_atom": -0.138, "structure_is_by_analogy": true}], "energy_above_that_mixture_meV_per_atom": 44}, "structure": {"cell": {"a": 8.194, "c": 3.553}, "sites": [["Sc", "3f", 0.3859, 0, 0], ["Sc", "3g", 0.7446, 0, 0.5], ["Mn", "1a", 0, 0, 0], ["In", "2d", "1/3", "2/3", 0.5]], "relaxed_in": "r²SCAN", "before_relaxation": {"source": "a calculated one from the Alexandria database", "space_group": "P-62m", "cell": {"a": 8.034, "c": 3.603}, "sites": [["Sc", "3f", 0.3789, 0, 0], ["Sc", "3g", 0.7606, 0, 0.5], ["Mn", "1a", 0, 0, 0], ["In", "2d", "1/3", "2/3", 0.5]]}}, "notes_on_the_results": {"notes": ["The formation energy is relative to hcp Sc (ferromagnetic in r²SCAN, unlike the real metal; the moments lower that metal by about 40 meV per Sc atom), antiferromagnetic δ-Mn (lower in r²SCAN than its usual form) and tetragonal In."]}, "run_times": {"relaxation_and_ground_state": ["The learned potential PET-OMat, first guess at the structure, which DFT may not use (9 atoms): 7 s on 4 vCPUs (AMD EPYC).", "r²SCAN single point, 2 runs (9 atoms, spin-polarised): 35 s (63 k-points) and 85 s (275 k-points, light settings) on 4 vCPUs (AMD EPYC).", "r²SCAN relaxation, 3 runs (spin-polarised): from 30 s (9 atoms, 275 k-points, 7 steps) to 83 s (36 atoms, 48 k-points, 4 steps) on 16 vCPUs (AMD EPYC), summing to 2.9 min.", "r²SCAN single point, 7 runs (9 atoms, spin-polarised): from 25 s (275 k-points, light settings) to 56 s (504 k-points) on 4 vCPUs (AMD EPYC), summing to 5.1 min.", "r²SCAN single point, 8 runs (spin-polarised): from 22 s (18 atoms, 150 k-points, light settings) to 5.6 min (36 atoms, 144 k-points, light settings) on 16 vCPUs (AMD EPYC), summing to 14 min.", "r²SCAN single point with band energies (9 atoms, 504 k-points, bands at 118 k-points, spin-polarised): 32 s on 16 vCPUs (AMD EPYC).", "Together these used 5.2 vCPU-hours."]}}